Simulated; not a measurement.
{"formula": "Pd5PtAg6", "space_group": "Immm", "property": "electric field gradients and quadrupole couplings", "method": {"name": "r²SCAN", "program": "our DFT code", "known_error": "These runs use's own PAW data, which differ from the ground state's."}, "notes": ["The gradients are for atoms at rest. Vzz is the tensor's principal value of largest size. A coupling is the size of eQVzz/h, for the isotope's tabulated quadrupole moment Q (Stone, IAEA, INDC(NDS)-0833, 2021). A site's number counts its element's sites in the structure's order.", "Spin–orbit coupling is left out, which can move the gradients at and beside Pt. In our tests it moved some heavy elements' by next to nothing, and Bi's in Bi₂Se₃ by over half.", "We haven't compared a gradient at Pt with measurement, so the known error doesn't cover it."], "values": {"sites": {"Pd1": {"Vzz_1e21_V_per_m2": -1.61, "asymmetry": 0.03, "isotope": "105Pd", "quadrupole_coupling_size_MHz": 25.8, "highest_NQR_line_MHz": 7.73}, "Pd2": {"Vzz_1e21_V_per_m2": -2.32, "asymmetry": 0.03, "isotope": "105Pd", "quadrupole_coupling_size_MHz": 37.0, "highest_NQR_line_MHz": 11.1}, "Pd3": {"Vzz_1e21_V_per_m2": -2.03, "asymmetry": 0.02, "isotope": "105Pd", "quadrupole_coupling_size_MHz": 32.4, "highest_NQR_line_MHz": 9.73}, "Pt": {"Vzz_1e21_V_per_m2": -4.75, "asymmetry": 0.04, "Vzz_axis": "along b"}, "Ag1": {"Vzz_1e21_V_per_m2": -2.3, "asymmetry": 0.53}, "Ag2": {"Vzz_1e21_V_per_m2": -2.08, "asymmetry": 0.24}}}, "structure": {"cell": {"a": 3.965, "b": 8.157, "c": 11.886}, "sites": [["Pd", "2a", 0, 0, 0], ["Pd", "4i", 0, 0, 0.3356], ["Pd", "4j", 0.5, 0, 0.1681], ["Pt", "2d", 0.5, 0, 0.5], ["Ag", "4h", 0, 0.2524, 0.5], ["Ag", "8l", 0, 0.2488, 0.1669]], "relaxed_in": "r²SCAN", "starting_structure": "a calculated one from the Alexandria database"}, "ground_state": {"method": "r²SCAN", "program": "our DFT code", "energy_above_hull_meV_per_atom": 30, "magnetic_order": "none"}, "notes_on_the_results": {"notes": ["By Löwdin's projections in our DFT code, Pt's d orbitals hold 9.23 electrons, and dxy + dx²−y² − (dxz + dyz)/2 − dz² is −0.13, with z along the axis of Vzz. These counts move charge from anions to cations, so they compare only between sites with like neighbours, and to about 0.03 electron. A positive imbalance makes Vzz more positive, but uneven p orbitals, which aren't counted, often outweigh it.", "The gradient at Pd1, Pd2, Pd3 and Pt is what is left of large parts that cancel. In our repeats of gradients over 0.3 × 10²¹ V/m² that passed our other checks, our DFT code's and VASP's sizes differed by over a quarter at 3 of 36 sites of Pd.", "At Pd1, Pd2, Pd3, Ag1 and Ag2, a coarser mesh of k-points may change the gradient by up to a quarter, or by 0.04 × 10²¹ V/m² where it is small."]}, "run_times": {"this_property": ["Our DFT code, r²SCAN single point with electric field gradients (12 atoms, 1,080 k-points): 55 s on 4 vCPUs (Intel Xeon).", "Our DFT code, r²SCAN single point with electric field gradients on a coarser k-mesh as a check (12 atoms, 432 k-points): 75 s on 4 vCPUs (Intel Xeon).", "Our DFT code, r²SCAN single point (12 atoms, 432 k-points): 79 s on 4 vCPUs (Intel Xeon).", "Together these used 14 vCPU-minutes."]}}